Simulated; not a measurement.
{"formula": "ScZnSi", "space_group": "Pnma", "property": "Bader charges", "method": {"name": "r²SCAN, with Bader's analysis of the density", "program": "our DFT code", "known_error": "In our tests on over 100 crystals, our DFT code's and VASP's mean charges of an element differed by 0.01 e in the median, and by about 0.3 e at most, in perchlorates, where our DFT code's match a calculation with all the electrons."}, "notes": ["A Bader charge is not an oxidation state: in a salt it's usually smaller, and in an alloy it also counts how the atoms share the space.", "Our own script averages the atoms' charges, and gives any maximum of the density on a bond between two like atoms of a non-metal or metalloid to those atoms.", "Electrons between the atoms, as in an electride, count as an atom's unless the density has a maximum there."], "structure": {"cell": {"a": 6.545, "b": 3.971, "c": 7.614}, "sites": [["Sc", "4c", 0.0124, 0.25, 0.189], ["Zn", "4c", 0.1689, 0.25, 0.5781], ["Si", "4c", 0.2735, 0.25, 0.8978]], "relaxed_in": "r²SCAN", "starting_structure": "a calculated one from the Alexandria database"}, "values": {"mean_charges_e": {"Sc": 1.48, "Zn": -0.24, "Si": -1.23}, "mean_basin_volumes_Å3": {"Sc": 11.6, "Zn": 15.7, "Si": 22.2}}, "ground_state": {"method": "r²SCAN", "program": "our DFT code", "energy_above_hull_meV_per_atom": 12, "magnetic_order": "none"}, "run_times": {"this_property": ["Our DFT code, r²SCAN single point with Bader charges (12 atoms, 450 k-points): 33 s on 4 vCPUs (AMD EPYC)."]}}